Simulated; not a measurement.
{"formula": "Mg2GaCr3S8", "space_group": "R-3m", "property": "magnetocrystalline anisotropy and orbital moments", "method": {"name": "r²SCAN with spin–orbit coupling, in the projected form, by second variation, without the spins' canting", "program": "dft", "known_error": "On insulators with first-row d³ or high-spin d⁵ ions in our tests, it missed the measured anisotropy by up to 0.35 meV per magnetic atom. On eight of those in the DFT code, second variation missed by up to 0.13 meV, which was half of that crystal's measured value, and gave the wrong sign for one with a tiny anisotropy. r²SCAN has no unique form for spins that can tilt. On 60 random magnets with small cells, in the DFT code but with older PAW data and coarser k-meshes, the spin–orbit part in its multicollinear form, which we trust less, differed from the projected form's by a median of 21%, and had the other sign for 6."}, "notes": ["The anisotropy is for 0 K, and includes the dipolar energy. We haven't tested the orbital moments against measurements.", "An element's sites are numbered as they come in the structure.", "The remaining notes are on the crystal's structure and ground state.", "r²SCAN can choose the wrong magnetic order, or give one to a crystal that really has none."], "caution": "Some of these results are doubtful; see the notes after them.", "values": {"anisotropy_constant_MJ_per_m3": -0.1, "anisotropy_energy_meV_per_magnetic_atom": -0.056, "easy_plane_at_right_angles_to": "c", "direction_is_clear_of_the_known_error": false, "orbital_moments_μB": {"spins along c": {"Cr": -0.017}, "spins along a": {"Cr": -0.017}}}, "structure": {"cell": {"a": 7.217, "c": 17.694}, "sites": [["Mg", "6c", 0, 0, 0.3756], ["Ga", "3a", 0, 0, 0], ["Cr", "9d", 0.5, 0, 0.5], ["S", "6c", 0, 0, 0.2378], ["S", "18h", 0.151, 0.849, 0.0887]], "relaxed_in": "r²SCAN", "starting_structure": "a calculated one from the Materials Project"}, "ground_state": {"method": "r²SCAN", "program": "dft", "energy_above_hull_meV_per_atom": 28, "magnetic_order": "antiferromagnetic"}, "notes_on_the_results": {"notes": ["In the calculated order, spins are parallel out to 3.61 Å, and opposed in half of the Cr–Cr pairs at 6.25 Å and in half at 7.22 Å. The real crystal's pattern can be another.", "Spin–orbit coupling is added to the collinear state by second variation. In r²SCAN the spin moments within atomic spheres are Cr ±2.77, S1 ±0.06, S2 ±0.05 μB. Without spin–orbit coupling, and on a rough k-mesh, the gap is about 1.9 eV.", "The spins come out lying in the plane at right angles to c. Along c they cost 0.056 meV per magnetic atom more, so K = −0.101 MJ/m³. In our tests on insulators semilocal functionals have missed by as much as this K, so which direction is easiest is in some doubt.", "In meV per magnetic atom, the energy along a less that along c is made of +0.003 from spin–orbit coupling in second variation and −0.059 from the dipolar fields between the atoms (without a sample's shape). Half the change in each element's spin–orbit energy is Mg +0.000, Ga −0.001, Cr +0.004, S +0.000. That splits what two elements cause together equally between them, and would add up to the first part if second order were exact.", "Orbital moments are means over a site's atoms, projected on orthogonalised (Löwdin) atomic orbitals, in second variation, and positive where parallel to the atom's spin.", "The dipolar part is summed over the spin density of the run without spin–orbit coupling. It leaves out each atom's field on itself, taking an atom to be all the points that lie nearest to it. With touching spheres as the atoms, it would be −0.058 meV per magnetic atom, in place of −0.059.", "In its projected form, r²SCAN sees the spin density only along the direction that is being tested, so a tilt of the spins away from that direction has no exchange field. Symmetry lets the spins cant when they lie along some of these directions. The projected form leaves out the energy of that canting, which can exceed the whole anisotropy, and reverse its sign. Second variation in the multicollinear form, which includes canting but can also give an ion a false anisotropy, above all one of spin ½, would make the whole energy along a less that along c −0.053 meV per magnetic atom, in place of −0.056.", "The finest k-mesh has 200 points, with a smearing of 0.05 eV. The directions are compared by their free energies at that smearing. The PAW data and the cutoff, of 528 eV, are the defaults of the DFT code.", "The remaining notes are on the crystal's structure and ground state.", "Without a U, the gap in r²SCAN of a compound with moments on an open d shell can be several times too narrow."]}, "run_times": {"this_property": ["r²SCAN single point (28 atoms, 25 k-points, spin-polarised): 14 s on 8 vCPUs (Intel Xeon).", "NumPy and SciPy, dipolar sum over the spin density: 21 s on 8 vCPUs (Intel Xeon).", "r²SCAN single point with force-theorem magnetic anisotropy, continued from the converged state, 3 runs (28 atoms, 25 k-points, spin-polarised): from 34 s to 2.2 min (200-point k-mesh for the non-self-consistent bands) on 8 vCPUs (Intel Xeon), summing to 4.1 min.", "Together these used 38 vCPU-minutes."]}}